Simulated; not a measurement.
{"reaction": "[Ti(OH)₄(H₂O)₂] + C₆H₈O₇ ⇌ [Ti(C₆H₅O₇)(OH)(H₂O)₂] + 3 H₂O", "what": "Exchange of hydroxide, oxide or water for C₆H₈O₇, to give Ti(IV) with 1 × citrate, at a net charge of 0", "ligand": {"name": "citrate", "as_a_neutral_molecule": "C₆H₈O₇", "SMILES_without_its_movable_protons,_and_with_its_donors_numbered": "[O-:1]C(CC([O-:4])=[O:5])(CC([O-:6])=[O:7])C([O-:2])=[O:3]"}, "about": "An equilibrium in water at 25 °C and infinite dilution, of the sort that decides what wet etches, cleans and polishes dissolve and keep in solution. A complex here has one central atom, and is given in its lowest form found, with whatever number of bound waters that has. Ions and ligands are crossed to fill series, so many of these species would really precipitate, polymerise or react further, or form too slowly to be seen, and none of that is considered.", "series": ["Exchange of hydroxide, oxide or water for C₆H₈O₇, to give M(IV) with 1 × citrate, at a net charge of 0", "Exchange of hydroxide, oxide or water for L, with a charge of 0, to give Ti(IV) with 1 × L, at a net charge of 0", "Exchange of hydroxide, oxide or water for C₆H₈O₇, to give Ti(IV) with n × citrate, at a net charge of 0", "Exchange of hydroxide, oxide or water for C₆H₈O₇, to give Ti(IV) with 1 × citrate, at a net charge of q"], "method": {"solvent": "There are two models of the water, both inside a continuum. The fuller one gives each solute 12 explicit outer waters, beyond any that are bound to its centre. The other has no outer waters. The continuum has no hydrogen bonds, and hydrates small or highly charged ions too weakly, so without outer waters a reaction that neutralises charge is often too favourable by many powers of ten.", "structures": "The learned potential OrbMol-v2, with a cheap continuum and corrections from DFT, searched the number of bound waters, the donors, the protons' places, the shape and the conformation. The lowest forms were then relaxed in B3LYP-D4 by PySCF, in C-PCM water with SMD's radii, with def2-SVP on H to F, def2-TZVP on heavier atoms (less the main groups' f functions), and diffuse functions on N, chalcogens and halogens. They were ranked by their free energy in ωB97M-V, the main method, less 8 kJ/mol for each bound water, which is our estimate of its gain from outer waters. The lowest was given outer waters, as were any close second and any likely form with one or two more bound waters, which may last only among outer ones. The lowest of those was then taken, by that method and the potential's vibrations, or by DFT's own where those were in doubt. It's used in every method. The model with no outer waters uses the form from which that cluster was begun, which needn't be its own lowest. Except under its clusters, a species is described below as it is with no outer waters.", "outer_waters": "The learned potential searched about 250 arrangements of the outer waters on that form, and B3LYP-D4 relaxed the whole of the likeliest cluster in which the solute keeps its protons and ligands. Its vibrations are from one-sided differences of DFT's forces, less the potential's estimate of their anharmonic error. A solute X has the chemical potential of X(H₂O)₁₂, less that of (H₂O)₁₂ at a twelfth of the liquid's concentration. One minimum so stands for the liquid's many arrangements. Bound waters may come off as it relaxes, which leaves more than 12 outer ones, and those further ones are subtracted at water's own chemical potential. The solute's conformation isn't searched again among the waters, so it may keep an inner hydrogen bond that they would really open. A free ligand, or an ion with only water's ligands, usually has the mean of two or three independent searches. Any CCSD(T) value with outer waters is ωB97M-V's, plus what CCSD(T) changes in the reaction without them, in which each proton is for this counted as H₃O⁺ less H₂O. There is none if a species has another form among the waters.", "free_energies": "All methods share the terms for nuclear motion: a rigid rotor with B3LYP-D4's unscaled harmonic vibrations, from differences of its forces, with Grimme's free-rotor entropy for modes under about 100 cm⁻¹. Small imaginary wavenumbers, which waters' nearly free turns often give, count as real. The terms include the spin's multiplicity and the symmetry number, which for a complex and its clusters is that of its donors on the nearest ideal polyhedron, halved if it's chiral and its ligand isn't. A linear complex has the whole molecule's, if that is larger. Other forms, conformers and orbital degeneracy aren't counted. Solutes are at 1 mol/L, and water is the pure liquid.", "stand_ins": "So it searched again, with a closed-shell element standing in for the centre, for the outer waters of [Ti(OH)₄(H₂O)₂], and for the outer waters of [Ti(C₆H₅O₇)(OH)(H₂O)₂]. DFT relaxed both results with the real element, and the second was taken if it was clearly lower or a new form.", "open_forms": "Where one of the free ligand's lowest forms was closed by a hydrogen bond from an acidic OH, its open conformers were searched too, and the lowest was also given outer waters, unless it lay far higher.", "energies": "Final energies are single points by PySCF, in the def2-TZVPD basis with density fitting, in SMD's continuum of water at 25 °C, with SMD18's radii for Br and I and at least 2 Å for each metal. Elements past Kr have def2's scalar-relativistic core potentials, and there is no other relativity, no spin–orbit coupling and no counterpoise correction. The second continuum is C-PCM, with 1.2 times the van der Waals radii (1.32 Å for H, and at least 2.4 Å for metals) and no surface tensions. The values in a vacuum are on the same structures. There most ions with two or more negative charges don't bind their last electrons, which only the basis holds in.", "water": "With outer waters, a water molecule's chemical potential is the step from (H₂O)₁₂ to (H₂O)₁₃, by the means of about 16 searches of each. Without them, it's that of one molecule in the continuum, at 55.34 mol/L.", "properties": "Charges, spins and Wiberg's bond orders are of ωB97M-V's orbitals in SMD, in intrinsic atomic orbitals that are built on the free atoms' Hartree–Fock orbitals. The frontier levels are that calculation's too, where the lowest empty one is often a diffuse state, and the dipole is about the centre of mass.", "tests": "Of 464 species that were searched again with twice the starts, 13 came out over 14 kJ/mol lower with outer waters, which is 2.5 powers of ten in a constant, and 13 as much higher. The largest fall was 25 kJ/mol. Of 925 searches of outer waters on ions that had several, 1 ended over 25 kJ/mol above their middle one, or the lower of two. Such a stray is left out, but wouldn't be noticed in a complex with a ligand, which nearly always has only one. In 189 reactions with no outer waters, ωB97M-V/def2-QZVPPD was 2.9 kJ/mol from the main method on average (4.2% of their free energies' mean size). In 189 reactions with no outer waters, ωB97M-V by Psi4 was 0.9 kJ/mol from the main method on average (1.3% of their free energies' mean size).", "runs": "The runs below include those on rival forms, whose warnings needn't apply to the forms that are used."}, "results": [{"model": "with 12 outer waters", "equation": "[Ti(OH)₄(H₂O)₂] + C₆H₈O₇ ⇌ [Ti(C₆H₅O₇)(OH)(H₂O)₂] + 3 H₂O", "known_error": "We found too few measured constants of this sort to check it. As a rough guide, this is the check of our binding constants. Against 553 binding constants that were measured, or follow from measured constants, ωB97M-V's values with 12 outer waters were 2.5 powers of ten off on average (50% of their mean size), with a mean error of +1.8.", "scatter": "Independent searches of one solute's outer waters scatter by about 6 kJ/mol, which here is a standard deviation of about 1.4 in the value.", "log₁₀ K of exchange": {"ωB97M-V": 13.2, "PBE0-D3(BJ)": 15.1, "r²SCAN-D4": 12.5}, "agreement": "The 3 methods agree in sign, and span 2.6, or 20% of ωB97M-V's value. They share the structures and the model of the water, whose errors aren't in that spread."}, {"model": "with no outer waters", "equation": "[Ti(OH)₄(H₂O)₂] + C₆H₈O₇ ⇌ [Ti(C₆H₅O₇)(OH)(H₂O)₂] + 3 H₂O", "known_error": "We found too few measured constants of this sort to check it. As a rough guide, this is the check of our binding constants. Against 553 binding constants that were measured, or follow from measured constants, ωB97M-V's values with no outer waters were 9.3 powers of ten off on average (185% of their mean size), with a mean error of +9.3.", "log₁₀ K of exchange": {"ωB97M-V": 13.1, "PBE0-D3(BJ)": 14.2, "r²SCAN-D4": 13.4, "LC-ωPBE-D3(BJ)": 15.0}, "agreement": "The 4 methods agree in sign, and span 1.9, or 15% of ωB97M-V's value. They share the structures and the model of the water, whose errors aren't in that spread.", "in_another_continuum": {"ωB97M-V in C-PCM": 12.5}}], "free_energy's_parts_kJ_per_mol": {"ωB97M-V energy in a vacuum": -9.3, "ωB97M-V SMD solvation": -36.1, "B3LYP-D4 nuclear motion, with spin and symmetry": -29.2, "total with no outer waters": -74.6, "ωB97M-V change to the model with outer waters": -1.0, "total with 12 outer waters": -75.6}, "species": [{"species": "[Ti(OH)₄(H₂O)₂]", "spin": "singlet", "coordination_number": 6, "shape": "distorted octahedral", "opposite_each_other": ["H₂O and OH", "H₂O and OH", "OH and OH"], "bonds_to_the_centre": [{"donor": "OH", "B3LYP-D4_lengths_Å": [1.843, 1.851, 1.873, 1.9], "ωB97M-V_bond_orders": [0.96, 0.92, 0.86, 0.77]}, {"donor": "H₂O", "B3LYP-D4_lengths_Å": [2.32, 2.424], "ωB97M-V_bond_orders": [0.22, 0.17]}], "ωB97M-V_charges_e": {"Ti": 1.49, "OH, on average": -0.43, "H₂O, on average": 0.12}, "most_positive_proton": {"on": "O", "ωB97M-V_charge_e": 0.427, "B3LYP-D4_bond_length_Å": 0.97}, "ωB97M-V_levels_eV": {"highest filled": -10.737, "lowest empty": 0.595}, "ωB97M-V_dipole_D": 10.85, "ωB97M-V_SMD_solvation_energy_kJ_per_mol": -156.3, "B3LYP-D4_zero_point_energy_kJ_per_mol": 260.5, "symmetry_number": 2, "searched": {"relaxations by the learned potential": 264, "constitutions ranked by DFT": 17, "forms that DFT began to relax": 7}, "other_forms": [{"form": "[Ti(OH)₄]", "spin": "singlet", "shape": "tetrahedral", "donors": {"OH": 4}, "free_energy_above_it_with_no_outer_waters_kJ_per_mol": {"ωB97M-V": -23.2, "PBE0-D3(BJ)": -31.7, "r²SCAN-D4": -17.3, "LC-ωPBE-D3(BJ)": -33.4}}, {"form": "[Ti(OH)₄(H₂O)]", "spin": "singlet", "shape": "trigonal bipyramidal", "donors": {"OH": 4, "H₂O": 1}, "free_energy_above_it_with_no_outer_waters_kJ_per_mol": {"ωB97M-V": -15.1, "PBE0-D3(BJ)": -18.9, "r²SCAN-D4": -11.7, "LC-ωPBE-D3(BJ)": -19.8}}], "forms_compared_with_outer_waters": {"about": "Each is from its own search, and as DFT left it. Their free energies are by ωB97M-V and the learned potential's vibrations, and are unsure by about 10 kJ/mol. ", "forms": [{"form": "[Ti(OH)₄(H₂O)₂]", "spin": "singlet", "shape": "octahedral", "donors": {"OH": 4, "H₂O": 2}, "free_energy_kJ_per_mol": 0}, {"form": "[Ti(OH)₄(H₂O)]", "spin": "singlet", "shape": "trigonal bipyramidal", "donors": {"OH": 4, "H₂O": 1}, "free_energy_kJ_per_mol": 0}, {"form": "[Ti(OH)₄]", "spin": "singlet", "shape": "tetrahedral", "donors": {"OH": 4}, "free_energy_kJ_per_mol": 4}]}, "its_clusters_with_outer_waters": [{"hydrogen_bonds_given_to_the_outer_waters": 8, "hydrogen_bonds_taken_from_them": 6, "ωB97M-V_charge_on_them_e": 0.03, "B3LYP-D4_bonds_to_the_centre_Å": {"OH": [1.845, 1.846, 1.859, 1.969], "H₂O": [2.232, 2.536]}, "ωB97M-V_chemical_potential_less_that_with_no_outer_waters_kJ_per_mol": 7.1}, {"hydrogen_bonds_given_to_the_outer_waters": 6, "hydrogen_bonds_taken_from_them": 6, "ωB97M-V_charge_on_them_e": 0.01, "B3LYP-D4_bonds_to_the_centre_Å": {"OH": [1.823, 1.834, 1.872, 1.958], "H₂O": [2.372, 2.415]}, "ωB97M-V_chemical_potential_less_that_with_no_outer_waters_kJ_per_mol": -1.8}]}, {"species": "C₆H₈O₇", "spin": "singlet", "the_ligands'_movable_protons_are_on": {"alcohol O": 1, "carboxyl O (like atom 4)": 2, "carboxyl O (like atom 2)": 1}, "most_positive_proton": {"on": "O", "ωB97M-V_charge_e": 0.437, "B3LYP-D4_bond_length_Å": 0.977}, "ωB97M-V_most_negative_donor's_charge_e": -0.63, "ωB97M-V_levels_eV": {"highest filled": -10.718, "lowest empty": 0.805}, "ωB97M-V_dipole_D": 6.27, "ωB97M-V_SMD_solvation_energy_kJ_per_mol": -93.7, "B3LYP-D4_zero_point_energy_kJ_per_mol": 398.0, "symmetry_number": 1, "searched": {"relaxations by the learned potential": 528, "constitutions ranked by DFT": 5, "forms that DFT began to relax": 12}, "other_forms": [{"form": "C₆H₈O₇", "spin": "singlet", "the_ligands'_movable_protons_are_on": {"alcohol O": 1, "carboxyl O (like atom 4)": 2, "carboxyl O (like atom 2)": 1}, "conformation": "closed by a hydrogen bond from an acidic OH to another of its oxygens", "free_energy_above_it_with_no_outer_waters_kJ_per_mol": {"ωB97M-V": 4.2, "PBE0-D3(BJ)": 1.1, "r²SCAN-D4": 2.1, "LC-ωPBE-D3(BJ)": 2.2}}], "forms_compared_with_outer_waters": {"about": "Each is from its own search, and as DFT left it. Their free energies are by ωB97M-V and the learned potential's vibrations, and are unsure by about 10 kJ/mol. ", "forms": [{"form": "C₆H₈O₇", "spin": "singlet", "the_ligands'_movable_protons_are_on": {"alcohol O": 1, "carboxyl O (like atom 4)": 2, "carboxyl O (like atom 2)": 1}, "free_energy_kJ_per_mol": 0}, {"form": "C₆H₈O₇", "spin": "singlet", "the_ligands'_movable_protons_are_on": {"alcohol O": 1, "carboxyl O (like atom 4)": 2, "carboxyl O (like atom 2)": 1}, "conformation": "closed by a hydrogen bond from an acidic OH to another of its oxygens", "free_energy_kJ_per_mol": 3}]}, "its_clusters_with_outer_waters": [{"hydrogen_bonds_given_to_the_outer_waters": 3, "hydrogen_bonds_taken_from_them": 6, "ωB97M-V_charge_on_them_e": 0.13, "ωB97M-V_chemical_potential_less_that_with_no_outer_waters_kJ_per_mol": -11.0}, {"hydrogen_bonds_given_to_the_outer_waters": 3, "hydrogen_bonds_taken_from_them": 5, "ωB97M-V_charge_on_them_e": 0.15, "ωB97M-V_chemical_potential_less_that_with_no_outer_waters_kJ_per_mol": -15.3}, {"hydrogen_bonds_given_to_the_outer_waters": 3, "hydrogen_bonds_taken_from_them": 6, "ωB97M-V_charge_on_them_e": 0.14, "ωB97M-V_chemical_potential_less_that_with_no_outer_waters_kJ_per_mol": -0.6}]}, {"species": "[Ti(C₆H₅O₇)(OH)(H₂O)₂]", "spin": "singlet", "coordination_number": 6, "shape": "distorted octahedral", "opposite_each_other": ["H₂O and alcohol O of C₆H₅O₇", "H₂O and carboxyl O (like atom 4) of C₆H₅O₇", "OH and carboxyl O (like atom 2) of C₆H₅O₇"], "bonds_to_the_centre": [{"donor": "alcohol O of C₆H₅O₇", "B3LYP-D4_lengths_Å": [1.82], "ωB97M-V_bond_orders": [0.98]}, {"donor": "carboxyl O (like atom 4) of C₆H₅O₇", "B3LYP-D4_lengths_Å": [1.943], "ωB97M-V_bond_orders": [0.62]}, {"donor": "carboxyl O (like atom 2) of C₆H₅O₇", "B3LYP-D4_lengths_Å": [2.041], "ωB97M-V_bond_orders": [0.44]}, {"donor": "OH", "B3LYP-D4_lengths_Å": [1.798], "ωB97M-V_bond_orders": [1.1]}, {"donor": "H₂O", "B3LYP-D4_lengths_Å": [2.12, 2.176], "ωB97M-V_bond_orders": [0.33, 0.3]}], "ωB97M-V_charges_e": {"Ti": 1.5, "C₆H₅O₇": -1.57, "H₂O, on average": 0.18, "OH": -0.29}, "the_ligands'_movable_protons_are_on": {"carboxyl O (like atom 4)": 1}, "most_positive_proton": {"on": "O", "ωB97M-V_charge_e": 0.449, "B3LYP-D4_bond_length_Å": 0.971}, "ωB97M-V_levels_eV": {"highest filled": -10.053, "lowest empty": -0.116}, "ωB97M-V_dipole_D": 15.33, "ωB97M-V_SMD_solvation_energy_kJ_per_mol": -193.7, "B3LYP-D4_zero_point_energy_kJ_per_mol": 475.4, "symmetry_number": 0.5, "searched": {"relaxations by the learned potential": 924, "constitutions ranked by DFT": 93, "forms that DFT began to relax": 20}, "other_forms": [{"form": "[Ti(C₆H₆O₇)(OH)₂(H₂O)]", "spin": "singlet", "shape": "octahedral", "donors": {"alcohol O of C₆H₆O₇": 1, "carboxyl O (like atom 4) of C₆H₆O₇": 1, "carboxyl O (like atom 2) of C₆H₆O₇": 1, "OH": 2, "H₂O": 1}, "the_ligands'_movable_protons_are_on": {"carboxyl O (like atom 4)": 2}, "free_energy_above_it_with_no_outer_waters_kJ_per_mol": {"ωB97M-V": 9.0, "PBE0-D3(BJ)": 4.5, "r²SCAN-D4": 8.0, "LC-ωPBE-D3(BJ)": 6.0}}, {"form": "[Ti(C₆H₆O₇)(OH)₂(H₂O)₂]", "spin": "singlet", "shape": "octahedral", "donors": {"alcohol O of C₆H₆O₇": 1, "carboxyl O (like atom 2) of C₆H₆O₇": 1, "OH": 2, "H₂O": 2}, "the_ligands'_movable_protons_are_on": {"carboxyl O (like atom 4)": 2}, "free_energy_above_it_with_no_outer_waters_kJ_per_mol": {"ωB97M-V": 18.7, "PBE0-D3(BJ)": 14.0, "r²SCAN-D4": 14.5, "LC-ωPBE-D3(BJ)": 19.3}}], "B3LYP-D4_harmonic_wavenumbers_cm⁻¹": "34 58 69 83 106 109 111 135 149 165 174 192 221 240 246 259 269 291 293 306 324 336 340 344 387 405 409 445 474 534 553 568 569 594 609 646 679 703 717 731 756 824 854 890 922 938 942 1066 1091 1167 1176 1201 1258 1282 1294 1329 1358 1378 1391 1410 1555 1602 1666 1692 1734 3064 3074 3124 3130 3595 3691 3742 3786 3805 3824", "B3LYP-D4_atoms_Å": "Ti 0.000 0.000 0.000; O -0.367 -1.733 -0.416; C 0.123 -2.683 0.514; C 1.608 -2.925 0.188; C 2.467 -1.668 0.033; O 1.877 -0.499 -0.055; O 3.689 -1.772 -0.032; C -0.712 -3.953 0.420; C -2.175 -3.710 0.709; O -2.660 -2.655 1.086; O -2.911 -4.804 0.517; C 0.025 -2.046 1.931; O -0.072 -0.755 1.895; O 0.092 -2.721 2.953; H 2.079 -3.565 0.948; H 1.671 -3.464 -0.772; H -0.623 -4.387 -0.588; H -0.346 -4.715 1.126; O 0.444 1.748 1.114; O -2.108 0.220 0.493; O -0.283 0.958 -1.495; H -3.847 -4.615 0.723; H 0.371 1.761 2.083; H 0.187 2.626 0.789; H -2.677 0.539 -0.227; H -2.450 -0.665 0.740; H -0.828 1.692 -1.818", "forms_compared_with_outer_waters": {"about": "Each is from its own search, and as DFT left it. Their free energies are by ωB97M-V and the learned potential's vibrations, and are unsure by about 10 kJ/mol. ", "forms": [{"form": "[Ti(C₆H₅O₇)(OH)(H₂O)₂]", "spin": "singlet", "shape": "octahedral", "donors": {"alcohol O of C₆H₅O₇": 1, "carboxyl O (like atom 4) of C₆H₅O₇": 1, "carboxyl O (like atom 2) of C₆H₅O₇": 1, "H₂O": 2, "OH": 1}, "the_ligands'_movable_protons_are_on": {"carboxyl O (like atom 4)": 1}, "free_energy_kJ_per_mol": 0}, {"form": "[Ti(C₆H₆O₇)(OH)₂(H₂O)₂]", "spin": "singlet", "shape": "octahedral", "donors": {"alcohol O of C₆H₆O₇": 1, "carboxyl O (like atom 2) of C₆H₆O₇": 1, "OH": 2, "H₂O": 2}, "the_ligands'_movable_protons_are_on": {"carboxyl O (like atom 4)": 2}, "free_energy_kJ_per_mol": 5}, {"form": "[Ti(C₆H₆O₇)(OH)₂(H₂O)]", "spin": "singlet", "shape": "octahedral", "donors": {"alcohol O of C₆H₆O₇": 1, "carboxyl O (like atom 4) of C₆H₆O₇": 1, "carboxyl O (like atom 2) of C₆H₆O₇": 1, "OH": 2, "H₂O": 1}, "the_ligands'_movable_protons_are_on": {"carboxyl O (like atom 4)": 2}, "free_energy_kJ_per_mol": 15}]}, "its_clusters_with_outer_waters": [{"hydrogen_bonds_given_to_the_outer_waters": 5, "hydrogen_bonds_taken_from_them": 6, "ωB97M-V_charge_on_them_e": 0.19, "B3LYP-D4_bonds_to_the_centre_Å": {"alcohol O of C₆H₅O₇": [1.864], "carboxyl O (like atom 4) of C₆H₅O₇": [1.981], "carboxyl O (like atom 2) of C₆H₅O₇": [2.115], "OH": [1.761], "H₂O": [2.071, 2.077]}, "ωB97M-V_chemical_potential_less_that_with_no_outer_waters_kJ_per_mol": -34.4}], "the_first_cluster's_B3LYP-D4_atoms_Å": "Ti 0.000 0.000 0.000; O -0.295 -1.807 -0.351; C 0.472 -2.720 0.408; C 1.869 -2.820 -0.232; C 2.603 -1.492 -0.366; O 1.921 -0.389 -0.287; O 3.825 -1.486 -0.553; C -0.220 -4.086 0.436; C -1.609 -4.002 1.024; O -1.847 -3.413 2.074; O -2.536 -4.621 0.323; C 0.641 -2.108 1.824; O 0.270 -0.883 1.903; O 1.188 -2.733 2.744; H 2.510 -3.512 0.330; H 1.754 -3.230 -1.248; H -0.259 -4.497 -0.580; H 0.364 -4.778 1.062; O 0.685 1.697 0.969; O -1.906 0.379 0.732; O -0.477 0.748 -1.522; H -3.445 -4.541 0.766; H 1.230 1.649 1.833; H 0.083 2.455 1.038; H -2.637 0.286 0.058; H -2.234 -0.106 1.540; H -1.226 1.133 -2.071; O 0.227 2.299 5.028; H -0.353 3.017 4.730; H -0.263 1.462 4.819; O -2.563 1.607 -2.865; H -3.189 1.088 -2.305; H -2.777 2.538 -2.699; O -3.775 -0.098 -1.123; H -3.445 -0.995 -1.407; H -4.699 -0.213 -0.856; O 4.450 2.390 1.903; H 4.227 2.762 1.036; H 3.585 2.276 2.360; O 2.086 1.652 3.123; H 1.491 1.970 3.848; H 2.373 0.734 3.381; O -2.538 -2.374 -1.853; H -2.883 -3.193 -1.464; H -1.700 -2.213 -1.359; O -4.918 -4.453 1.410; H -5.012 -3.639 1.933; H -5.616 -4.395 0.737; O 5.017 -0.345 1.786; H 4.687 -0.679 0.928; H 4.872 0.629 1.752; O -2.934 -0.987 2.797; H -2.699 -1.913 2.574; H -3.901 -0.955 2.834; O 2.641 -5.094 2.601; H 2.091 -4.279 2.620; H 2.566 -5.461 3.494; O 3.077 -0.801 3.717; H 2.456 -1.507 3.447; H 3.773 -0.768 3.017; O -0.756 -0.139 4.370; H -0.228 -0.354 3.569; H -1.665 -0.332 4.068"}], "run_times": ["a search by a learned potential (OrbMol-v2, with a cheap continuum), with single points by B3LYP-D4 in C-PCM water in PySCF, 2 runs (3 to 18 atoms): 18 to 147 s each on 8 vCPUs (AMD EPYC).", "relaxation of the likeliest forms by B3LYP-D4 in C-PCM water, in PySCF, 4 runs (15 to 21 atoms): 50 to 549 s each on 8 vCPUs (AMD EPYC, Intel Xeon).", "a search by a learned potential (OrbMol-v2, with a cheap continuum), with single points and forces by B3LYP-D4 in C-PCM water in PySCF (18 atoms): 146 s on 8 vCPUs (Intel Xeon).", "relaxation of the likeliest forms by B3LYP-D4 in C-PCM water, in PySCF (3 atoms): 17 s on 4 vCPUs (AMD EPYC).", "vibrations by B3LYP-D4 in C-PCM water, in PySCF, 3 runs (3 to 12 atoms): 5 to 366 s each on 4 vCPUs (AMD EPYC).", "def2-TZVPD single points in PySCF, in four functionals in SMD water, and in ωB97M-V also in C-PCM and a vacuum, 13 runs (3 to 21 atoms): 11 to 1,113 s each on 4 vCPUs (AMD EPYC, Intel Xeon).", "vibrations by B3LYP-D4 in C-PCM water, in PySCF, 5 runs (15 to 27 atoms): 216 to 2,552 s each on 16 vCPUs (AMD EPYC, Intel Xeon).", "a search for forms with more bound waters by a learned potential (OrbMol-v2, with a cheap continuum), with single points by B3LYP-D4 in C-PCM water in PySCF, 2 runs (18 to 30 atoms): 66 to 119 s each on 8 vCPUs (AMD EPYC, Intel Xeon).", "a search of outer waters by a learned potential (OrbMol-v2, with a cheap continuum), 17 runs (45 to 66 atoms): 400 to 1,778 s each on 32 vCPUs (AMD EPYC, Intel Xeon).", "relaxation with outer waters by B3LYP-D4 in C-PCM water, in PySCF, 22 runs (45 to 57 atoms): 397 to 1,266 s each on 16 vCPUs (AMD EPYC, Intel Xeon).", "a search of outer waters by a learned potential (OrbMol-v2, with a cheap continuum), with a closed-shell stand-in for the centre, 11 runs (45 to 66 atoms): 612 to 1,977 s each on 32 vCPUs (AMD EPYC, Intel Xeon).", "def2-TZVPD single points in PySCF, in three functionals in SMD water, 8 runs (45 to 51 atoms): 791 to 1,201 s each on 16 vCPUs (AMD EPYC).", "vibrations with outer waters by B3LYP-D4 in C-PCM water, in PySCF, 17 runs (51 to 63 atoms): 1,324 to 3,984 s each on 32 vCPUs (AMD EPYC, Intel Xeon).", "a search by a learned potential (OrbMol-v2, with a cheap continuum), with single points by B3LYP-D4 in C-PCM water in PySCF, 2 runs (21 to 33 atoms): 308 to 1,186 s each on 16 vCPUs (AMD EPYC).", "a search by a learned potential (OrbMol-v2, with a cheap continuum), with single points and forces by B3LYP-D4 in C-PCM water in PySCF, 3 runs (21 to 36 atoms): 368 to 1,942 s each on 16 vCPUs (AMD EPYC).", "def2-TZVPD single points in PySCF, in three functionals in SMD water, 8 runs (57 to 63 atoms): 830 to 1,749 s each on 32 vCPUs (AMD EPYC, Intel Xeon).", "relaxation of the likeliest forms by B3LYP-D4 in C-PCM water, in PySCF, 3 runs (30 to 33 atoms): 982 to 1,365 s each on 16 vCPUs (AMD EPYC).", "def2-TZVPD single points in PySCF, in four functionals in SMD water, and in ωB97M-V also in C-PCM and a vacuum, 9 runs (27 to 30 atoms): 1,075 to 1,514 s each on 8 vCPUs (AMD EPYC).", "def2-TZVPD single points in PySCF, in four functionals in SMD water, and in ωB97M-V also in C-PCM and a vacuum (33 atoms): 997 s on 16 vCPUs (AMD EPYC).", "vibrations by B3LYP-D4 in C-PCM water, in PySCF (30 atoms): 1,101 s on 32 vCPUs (AMD EPYC).", "relaxation with outer waters by B3LYP-D4 in C-PCM water, in PySCF, 6 runs (63 to 66 atoms): 1,288 to 1,732 s each on 32 vCPUs (AMD EPYC, Intel Xeon).", "def2-TZVPD single points in PySCF, in three functionals in SMD water (66 atoms): 1,770 s on 60 vCPUs (AMD EPYC)."]}